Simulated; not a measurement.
{"formula": "Ba3Si6O9N4", "space_group": "P3", "property": "vacancy", "of": {"defect": "O vacancy", "site": ["O", "3d", 0.3924, 0.016, 0.9226], "charge": 0}, "method": {"name": "r²SCAN supercell, relaxed in a fixed cell", "program": "dft", "known_error": "In 25 pure metals the vacancy's energy was 0.3 eV from the measured one on average and up to 1.1 eV off, and O's in twelve oxides 0.8 eV and up to 1.9; no alloy or metallic compound was checked, and of magnetic compounds only two oxides, whose O vacancies were 0.3 and 0.9 eV too high."}, "notes": ["It is in a supercell of 132 atoms that repeats every 12.6 Å.", "In the compound the chemical potential of O is at most its element's, and wherever it is lower, the vacancy costs less by as much.", "Only the neutral defect was calculated, though in a crystal with a gap a charged one may cost less.", "An element's sites are numbered in the order in which the structure lists them.", "The remaining notes are on the crystal's structure and ground state.", "The gap in r²SCAN is typically 20 to 30% too narrow, by our tests."], "structure": {"cell": {"a": 7.256, "c": 6.796}, "sites": [["Ba", "1a", 0, 0, 0], ["Ba", "1b", "1/3", "2/3", 0.1277], ["Ba", "1c", "2/3", "1/3", 0.1891], ["Si", "3d", 0.0403, 0.7868, 0.4843], ["Si", "3d", 0.451, 0.0738, 0.6962], ["O", "3d", 0.0097, 0.7205, 0.257], ["O", "3d", 0.1188, 0.4107, 0.5447], ["O", "3d", 0.3924, 0.016, 0.9226], ["N", "1a", 0, 0, 0.5333], ["N", "3d", 0.4251, 0.2942, 0.6319]], "relaxed_in": "r²SCAN", "starting_structure": "a calculated one from the Materials Project"}, "values": {"formation_energy_with_its_atom_put_in_its_element_eV": 5.87, "the_same_with_no_atom_moved_eV": 6.15, "element_as": "O₂ molecules", "change_of_net_moment_muB": 0.0}, "ground_state": {"method": "r²SCAN", "program": "dft", "energy_above_hull_meV_per_atom": 0, "magnetic_order": "none"}, "notes_on_the_results": {"notes": ["Of the sites that DFT relaxed, the cheapest is O3.", "Relaxing moves the nearest atom, Si, by 0.16 Å inwards.", "The crystal's gap in r²SCAN is 5.12 eV, and the vacancy leaves 2.0 electrons in it, about 1.5 eV above the valence band.", "A learned potential (PET-OMat) gave DFT its first guesses, and found no other low minimum by pushing the atoms around this vacancy. Also relaxed: O2, 0.02 eV higher (its largest move is O's 0.35 Å and its shortest new contact is Si–Si at 2.55 Å); O1, 0.06 eV higher (its largest move is Si's 0.19 Å and its highest filled level lies about 1.5 eV above the valence band)."]}, "run_times": {"this_property": ["The learned potential PET-OMat, relaxations of a supercell with a vacancy (131 atoms, 3 defect positions): 2.7 min on 16 vCPUs (AMD EPYC).", "r²SCAN relaxation in a fixed cell, 5 runs (3 k-points): from 28 s (132 atoms, 5 steps) to 40 s (131 atoms, 7 steps) on 16 vCPUs (AMD EPYC), summing to 2.9 min.", "r²SCAN single point, 14 runs (131 atoms): from 19 s (3 k-points) to 84 s (12 k-points) on 16 vCPUs (AMD EPYC), summing to 10 min.", "r²SCAN single point, 2 runs (22 atoms): 15 s (18 k-points) and 25 s (72 k-points) on 4 vCPUs (AMD EPYC).", "Together these used 4.2 vCPU-hours.", "Its runs, timed or not, include those on the perfect crystal, but not any shared ones behind its element's energy."]}}